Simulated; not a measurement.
{"formula": "Hf4InAlC2", "space_group": "P-6m2", "property": "Bader charges", "method": {"name": "r²SCAN, with Bader's analysis of the density", "program": "our DFT code", "known_error": "In our tests on over 100 crystals, our DFT code's and VASP's mean charges of an element differed by 0.01 e in the median, and by about 0.3 e at most, in perchlorates, where our DFT code's match a calculation with all the electrons."}, "notes": ["Sites are numbered by element in the order of the structure's list, and are given only where an element's atoms differ by 0.05 e or more.", "A Bader charge is not an oxidation state: in a salt it's usually smaller, and in an alloy it also counts how the atoms share the space.", "Our own script averages the atoms' charges, and gives any maximum of the density on a bond between two like atoms of a non-metal or metalloid to those atoms.", "Electrons between the atoms, as in an electride, count as an atom's unless the density has a maximum there.", "The values leave out spin–orbit coupling."], "values": {"mean_charges_e": {"Hf": 1.6, "In": -0.93, "Al": -0.9, "C": -2.28}, "charges_of_unlike_sites_e": {"Hf1": 1.57, "Hf2": 1.63}, "mean_basin_volumes_Å3": {"Hf": 14.2, "In": 27.3, "Al": 24.4, "C": 14.0}}, "structure": {"cell": {"a": 3.289, "c": 14.567}, "sites": [["Hf", "2g", 0, 0, 0.3401], ["Hf", "2h", "1/3", "2/3", 0.1708], ["In", "1a", 0, 0, 0], ["Al", "1d", "1/3", "2/3", 0.5], ["C", "2i", "2/3", "1/3", 0.2541]], "relaxed_in": "r²SCAN", "starting_structure": "a calculated one from the Open Quantum Materials Database"}, "ground_state": {"method": "r²SCAN", "program": "our DFT code", "energy_above_hull_meV_per_atom": 26, "magnetic_order": "none"}, "run_times": {"this_property": ["Our DFT code, r²SCAN single point with Bader charges (8 atoms, 900 k-points): 42 s on 4 vCPUs (AMD EPYC)."]}}